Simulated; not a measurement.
{"formula": "FeCr2S4", "space_group": "C2/m", "property": "effective masses", "method": {"name": "r²SCAN without spin–orbit coupling or phonons, as the bare bands' conductivity masses, averaged over each edge's carriers at 300 K", "program": "The DFT code and BoltzTraP2 26.3.1", "known_error": "Our tests don't cover masses that fail their checks, or that are from a gap under 0.1 eV."}, "notes": ["Carrier masses, by BoltzTraP2 on the DFT code's bands in r²SCAN without spin–orbit coupling, whose gap is 0.07 eV. They are averaged over the carriers in all of a band edge's valleys at 300 K, with one relaxation time. Below, k is in the reciprocal axes of the conventional cell. The figures in these notes are only a guide, and aren't given as values.", "The remaining notes are on the crystal's structure and ground state.", "A real form can lie above another if it is made at high pressure or temperature. DFT can also misrank two forms, as r²SCAN puts rutile above anatase, and hcp Co above bcc.", "r²SCAN's large moments can open a gap in a chalcogenide or pnictide of Fe, Co or Ni that is really a metal, as FeSe is, though a real gap may also be over twice as wide.", "r²SCAN can choose the wrong magnetic order, or give one to a crystal that really has none."], "caution": "Some of these results are doubtful; see the notes after them.", "structure": {"cell": {"a": 12.849, "b": 3.458, "c": 6.03, "beta": 118.29}, "sites": [["Fe", "2a", 0, 0, 0], ["Cr", "4i", 0.2609, 0, 0.2715], ["S", "4i", 0.1299, 0, 0.4519], ["S", "4i", 0.366, 0, 0.0291]], "relaxed_in": "r²SCAN", "starting_structure": "a calculated one from the Materials Project"}, "values": {"electron_mass_mₑ": null, "hole_mass_mₑ": null}, "ground_state": {"method": "r²SCAN", "program": "dft", "energy_above_hull_meV_per_atom": 30, "magnetic_order": "ferrimagnetic", "kind_of_order_is_decided_in_this_method": false}, "notes_on_the_results": {"notes": ["Electrons, whose edge lies at a point near k = (1, 0.19, −0.5): 1.30 mₑ normal to the bc plane, 1.46 along b and 2.21 along c, with a harmonic mean of 1.57. Their density-of-states mass, that of one band with both spins which would hold as many carriers as all their valleys do, is 1.48 mₑ. At the edge's own wavevector, the next band of its spin lies 1.07 eV higher. Among the states within 0.1 eV of the edge, that vertical distance falls to about 0.76 eV. The other spin's edge lies about 0.84 eV higher.", "Holes, whose edge lies at a point near k = (0, 0.23, 0): 1.12 mₑ at 23° from the normal to the bc plane, 1.29 along b and 1.81 at 23° from c, with a harmonic mean of 1.35. Their density-of-states mass, that of one band with both spins which would hold as many carriers as all their valleys do, is 1.43 mₑ. At the edge's own wavevector, the next band of its spin lies 0.68 eV lower. Among the states within 0.1 eV of the edge, that vertical distance falls to about 0.52 eV. The other spin's edge lies about 0.32 eV lower.", "With a gap under 0.1 eV the masses are unsure, since a slight error in the levels could close it, or change a light mass greatly.", "The remaining notes are on the crystal's structure and ground state.", "The crystal lies 30 meV per atom above another structure of this formula, a measured one (COD 9012149) in space group Fd-3m.", "The magnetic order is undecided, since the lowest states are too close to rank with confidence.", "The gap depends on the order: in r²SCAN and on the same k-points, another state, with opposed spins and no net moment, has a gap of 0.50 eV."]}, "run_times": {"this_property": ["r²SCAN single point with band energies, 6 runs (7 atoms, 432 k-points, spin-polarised): from 9 s (bands at 1 k-point) to 19 s (bands at 320 k-points) on 16 vCPUs (AMD EPYC), summing to 89 s.", "BoltzTraP2, band interpolation and Boltzmann transport (7 atoms, 4 bands, 633 irreducible k-points): 9 s on 4 vCPUs (Intel Xeon).", "Together these used 24 vCPU-minutes."]}}